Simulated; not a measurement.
{"property": "XPS core-level shifts at a defect", "host": "zinc-blende GaSb", "formula": "GaSb", "space_group": "F-43m", "defect": "a vacancy of Sb", "symbol": "v_Sb(-1)", "charge": -1, "series": ["Core-level shifts of the host's atoms around native defects in zinc-blende GaSb"], "method": "Every value is calculated by DFT, and not measured, in the plane-wave PAW program VASP 6.6.1. The cell has 216 sites, on a lattice from r²SCAN in our DFT code, with one mean-value k-point, a cutoff of 410 eV, a finer grid for the density than usual and the PAW files Ga_GW and Sb_d_GW. The Ga that gets a hole has Ga_d_GW instead, whose d shell is in the valence, both with the hole and without, but not in the relaxation or the table of atoms. The start is the lowest state of this charge in an earlier search of many sites, shapes and spins, in r²SCAN and HSE06. Its relaxation is in the meta-GGA r²SCAN, as a closed shell. That state's bonds, charges and core levels are used to choose at most three atoms, within 5.5 Å of the defect. On that structure, r²SCAN, the screened hybrid HSE06 and the GGA PBEsol give each one's binding energy as the difference of two total energies (ΔSCF), without and with a whole core hole. Its electron leaves the cell, the valence electrons relax, and the atoms and the other core electrons are held. The hole has no spin, and there is no spin–orbit coupling. Such an energy holds a constant of the PAW file, so only its shift is given, from a reference in the same supercell. Our own code aligns each cell with the perfect one by its far atoms' core levels, and takes out the potential of a charged defect's images, as Kumagai and Oba's point charges (Phys. Rev. B 89, 195205) in the crystal's calculated static permittivity. Bader charges are from critic2, with the smooth valence density summed in the whole density's basins, so they can differ from all-electron ones. The warm-ups start from neutral atoms' density, which in a charged cell draws a harmless warning from VASP's mixer (BRMIX).", "definitions": "A positive shift is to a higher binding energy. It's that between two peaks of one sample, with one Fermi level, in the limit of few defects. A defect that moves the Fermi level also moves all the peaks together, which isn't counted. A charged defect's own potential is counted, with no screening by free carriers or by a nearby defect of the other sign. The initial-state part is from the Kohn–Sham core level in the ground state, and the screening part is the rest, which is negative where the electrons screen the hole better than at the reference. The final state is the one that an SCF with a closed shell reached, and there are no satellites, widths or intensities. Few atoms lie beside a dilute defect, so a shift doesn't show that its peak could be seen. A small v is a vacancy.", "lab_check": "This method missed its lab check, whose mark was a mean miss of 25%. On 36 shifts of a host's atom with one or two known bonds changed, r²SCAN's mean miss was 0.63 eV, or 56% of the measured shifts' mean size (59% in HSE06 and 52% in PBEsol). Of the 34 that were measured at 0.3 eV or more, it gave 33 the right sign and 1 almost no shift, but it gave the smaller shift of Si–H in silicon the wrong sign. All are lines of O, C, Si, Ge or As, so no metal's line was checked, and none was measured at a lone defect in a bulk crystal. They are of the same bond at a surface, at an interface or in a film, where its strain, screening and charge differ. Our shift was too large in 13 of the 14 where our defect was charged (mostly O–H), and too small in 15 of the 22 where it was neutral. On 6 shifts between two forms of a guest, mostly in heavily doped or implanted samples, r²SCAN's mean miss was 2.55 eV (89%), with every sign right. Most of that miss is from two shifts in SiO₂ between forms of opposite charge, which it made about 2.5 times too large.", "known_error": "In our tests in r²SCAN, a cell about twice as large moved 35 shifts at 16 charged defects by a mean 0.02 eV (1.5% of their mean size) and at most 0.08, and 12 shifts at 6 neutral ones by a mean 0.04 eV (6%) and at most 0.15, at a deep defect in silicon. A cutoff of 600 eV with harder PAW files for the light elements moved 20 shifts by a mean 0.01 eV (0.7%). Like atoms' core levels in the perfect cells differ by up to 0.04 eV, and mostly by under 0.01, so a shift of under 0.1 eV means little. Searching 61 defects again, with three times the random moves, found a lower state at 7 of their 183 stable charges (4%).", "notes": ["In the search for starts, the same atoms had a lower state as another defect, so this one is metastable.", "With one k-point, atoms that should be alike beside a deep defect in silicon can differ in their places and shifts, and the most shifted of them is the one given. This host's narrow gap probably gives it the same error."], "lines": [{"line": "Ga 2p", "atom": "Ga1", "which": "the Ga whose bonds the defect changes most, or one of several such, which is on or near a site of its own, 2.1 Å from the nearest part of the defect", "neighbours_in_r²SCAN": "3 Sb at 2.71 to 2.96 Å and 1 Ga at 2.84 Å", "Bader_charge_in_r²SCAN_e": 0.26, "against": "the line of Ga in the perfect crystal", "note": "With the hole the lowest empty level lies only 0.19 eV in r²SCAN and 0.14 eV in PBEsol above the highest filled one, at this k-point, and the far atoms feel only part of the charge that they do of a hole in the perfect crystal (70% in PBEsol). So some charge may have fallen towards that hole, or another final state may lie close by, and this shift is less sure.", "agreement_between_methods": "The three methods agree on the sign. They span 0.09 eV, or 33% of their mean size.", "parts_in_r²SCAN_eV": {"initial_state": -0.2, "screening": -0.09}, "alignment_and_images_included_in_r²SCAN_eV": -0.2, "reference_sites_in_r²SCAN": [{"neighbours": "4 Sb at 2.65 Å", "Bader_charge_e": 0.31}]}, {"line": "Sb 3d", "atom": "Sb15", "which": "of the Sb at and around the defect, the one with the largest initial-state shift, which is on or near a site of its own, 4.3 Å from the nearest part of the defect", "neighbours_in_r²SCAN": "4 Ga at 2.64 to 2.70 Å", "Bader_charge_in_r²SCAN_e": -0.33, "against": "the line of Sb in the perfect crystal", "shift_eV": {"r²SCAN": -0.36, "HSE06": -0.35, "PBEsol": -0.35}, "agreement_between_methods": "The three methods agree on the sign. They span 0.01 eV, or 3% of their mean size.", "parts_in_r²SCAN_eV": {"initial_state": -0.3, "screening": -0.06}, "alignment_and_images_included_in_r²SCAN_eV": -0.19, "reference_sites_in_r²SCAN": [{"neighbours": "4 Ga at 2.65 to 2.66 Å", "Bader_charge_e": -0.31}]}, {"line": "Ga 2p", "atom": "Ga17", "which": "of the Ga at and around the defect, the one with the largest initial-state shift, which is on or near a site of its own, 5.2 Å from the nearest part of the defect", "neighbours_in_r²SCAN": "4 Sb at 2.64 to 2.67 Å", "Bader_charge_in_r²SCAN_e": 0.29, "against": "the line of Ga in the perfect crystal", "shift_eV": {"r²SCAN": -0.3, "HSE06": -0.3, "PBEsol": -0.28}, "agreement_between_methods": "The three methods agree on the sign. They span 0.02 eV, or 7% of their mean size.", "parts_in_r²SCAN_eV": {"initial_state": -0.28, "screening": -0.02}, "alignment_and_images_included_in_r²SCAN_eV": -0.19, "reference_sites_in_r²SCAN": [{"neighbours": "4 Sb at 2.65 Å", "Bader_charge_e": 0.31}]}], "structure_in_r²SCAN": {"shape": "A 4-fold site of Sb is empty. Of the host's other atoms, these have drawn together: Ga–Ga from 4.34 to 2.84 Å and Ga–Ga from 4.34 to 2.88 Å.", "largest_force_eV_per_Å": 0.03, "triplet_above_the_closed_shell_at_this_structure_and_k_point_eV": 0.57, "primitive_cell_Å": ["3.0663 -3.0663 0.0000", "-3.0662 0.0000 -3.0659", "3.0663 3.0663 0.0000"], "supercell_matrix": [[3, 6, 3], [3, 0, 3], [3, 0, -3]], "nearest_image_Å": 18.4}, "run_times": ["r²SCAN relaxation in VASP, with core levels and a triplet's single point (215 atoms): 4,060 s on 16 vCPUs (Intel Xeon).", "r²SCAN relaxation of the perfect cell in VASP, with core levels (216 atoms): 5,455 s on 16 vCPUs (Intel Xeon).", "r²SCAN single point in VASP, and its Bader charges in critic2, 2 runs (215 to 216 atoms): 3,114 to 4,642 s each on 16 vCPUs (AMD EPYC, Intel Xeon).", "r²SCAN single points without a core hole and with each, in VASP, from a semilocal warm-up, 5 runs (215 to 216 atoms): 3,869 to 5,727 s each on 16 vCPUs (AMD EPYC, Intel Xeon).", "HSE06 single point without a core hole, in VASP, from a semilocal warm-up, 5 runs (215 to 216 atoms): 12,891 to 19,196 s each on 16 vCPUs (AMD EPYC, Intel Xeon).", "HSE06 single point with a core hole, in VASP, from a semilocal warm-up, 5 runs (215 to 216 atoms): 15,067 to 24,704 s each on 16 vCPUs (AMD EPYC, Intel Xeon).", "PBEsol single points without a core hole and with each, in VASP, from a semilocal warm-up, 5 runs (215 to 216 atoms): 2,411 to 4,988 s each on 16 vCPUs (AMD EPYC, Intel Xeon).", "PBEsol single point without a core hole, in VASP, from a semilocal warm-up (216 atoms): 2,911 s on 16 vCPUs (AMD EPYC)."]}